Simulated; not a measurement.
{"formula": "Na3Dy2(BO3)3", "space_group": "Amm2", "property": "relaxed structure and formation energy", "method": {"name": "r²SCAN", "program": "our DFT code", "known_error": "On compounds of trivalent lanthanides with 4f in the core in our tests, it missed measured volumes by 1.5% and five formation enthalpies by 0.1 eV per atom on average. Its competing phases and elements may have used any of our builds. Put on one zero, their energies agreed within 0.13 meV per atom in nine of ten, but about one magnetic run in fifty ended in another state."}, "notes": ["A learned potential took the relaxation's first steps, and DFT finished it. No distortion of lower symmetry was looked for, except any that an order of spins or orbitals brings, so the crystal may be unstable against one.", "The hull is built from a list of measured and predicted phases of these elements, in the same method. Most of those were relaxed by a learned potential and then loosely by DFT, which in a few left the potential's cell as it was.", "A label such as Na1 counts that element's sites, in the structure's order.", "Our list of phases has no other structure of this formula, so none was compared.", "Dy is calculated as trivalent, with its 4f electrons held in the core, so their moment and levels are left out. Its PAW file is pslibrary's, regenerated with an added f projector that was set by agreement with VASP.", "Holding 4f in the core leaves false steps in formation energy from one lanthanide to the next. In our tests against measurement, and relative to La₂O₃, the sesquioxides in plain r²SCAN are bound too weakly by 0.4 eV for each Pr, 0.25 for Nd and 0.1 for Sm, and too strongly by up to 0.1 for Tb to Er and 0.2 for Tm. Gd's and Lu's, with 4f in the valence, are 0.15 and 0.2 too weak on that scale. The steps are smaller in alloys. The energy above the hull mostly cancels these steps. A frozen 4f shell overstates the lanthanides' contraction. In our r²SCAN tests against measured cells, insulators' volumes were typically 2% too large with Pr or Nd and 1 to 2% too small with Dy to Tm, against 0.5% too large with Y, La or Lu.", "The gap in r²SCAN is usually too narrow, but the 4f levels that are left out, above all Pr's and Tb's, can really lie inside a wide gap, and make the real one narrower still."], "structure": {"cell": {"a": 5.047, "b": 10.962, "c": 6.757}, "sites": [["Na", "2a", 0, 0, 0], ["Na", "2a", 0, 0, 0.4496], ["Na", "2b", 0.5, 0, 0.6958], ["Dy", "4e", 0.5, 0.2099, 0.3325], ["B", "2b", 0.5, 0, 0.1123], ["B", "4d", 0, 0.2235, 0.6559], ["O", "2b", 0.5, 0, 0.3176], ["O", "4d", 0, 0.162, 0.2349], ["O", "4e", 0.5, 0.109, 0.0146], ["O", "8f", 0.2383, 0.1648, 0.6244]], "relaxed_in": "r²SCAN", "before_relaxation": {"source": "a guess, made by putting other elements into another crystal's structure, and relaxing or resizing it with learned potentials", "space_group": "Amm2", "cell": {"a": 5.055, "b": 10.927, "c": 6.792}, "sites": [["Na", "2a", 0, 0, 0], ["Na", "2a", 0, 0, 0.449], ["Na", "2b", 0.5, 0, 0.6911], ["Dy", "4e", 0.5, 0.2101, 0.3273], ["B", "2b", 0.5, 0, 0.1061], ["B", "4d", 0, 0.2238, 0.6522], ["O", "2b", 0.5, 0, 0.3103], ["O", "4d", 0, 0.1624, 0.2332], ["O", "4e", 0.5, 0.1092, 0.0093], ["O", "8f", 0.2381, 0.1654, 0.6196]]}}, "values": {"formation_energy_eV_per_atom": -2.9, "energy_above_hull_meV_per_atom": 11, "band_gap_eV": 4.61, "gap_is_direct": true, "least_direct_gap_eV": 4.61, "density_g_per_cm3": 5.07, "volume_Å3_per_atom": 10.99, "magnetic_order_without_4f_moments": "none", "dimensions_of_bonding": 3, "is_polar": true, "nearest_neighbours_Å": {"B–O": 1.36, "Na–O": 2.29, "Dy–O": 2.3}, "neighbours": {"Na1": "6 O (2 at 2.38 and 4 at 2.79 Å, the nearest two 96° apart) [6 more O at 3.31 to 3.34 Å]", "Na2": "8 O (2 at 2.29, 4 at 2.47 and 2 at 2.68 Å)", "Na3": "7 O (4 at 2.29, 2 at 2.46 and 1 at 2.56 Å)", "Dy": "9 O at 2.30 to 2.66 Å", "B1 and B2": "3 O at 1.36 to 1.39 Å", "O1": "1 B at 1.39 Å, 2 Dy at 2.30 Å and 3 Na (1 at 2.56 and 2 at 2.68 Å)", "O2": "1 B at 1.36 Å, 2 Na at 2.29 and 2.38 Å and 2 Dy at 2.66 Å", "O3": "1 B at 1.36 Å, 2 Dy at 2.34 and 2.42 Å and 3 Na (1 at 2.46 and 2 at 2.79 Å)", "O4": "1 B at 1.38 Å, 2 Na at 2.29 and 2.47 Å and 2 Dy at 2.37 and 2.42 Å"}, "shortest_distances_of_other_pairs_Å": {"Na–B": 2.63, "Dy–B": 2.74, "Na–Na": 3.02, "Na–Dy": 3.31, "Dy–Dy": 3.49}, "lowest_mixture_of_other_formulas": [{"formula": "Na3Dy(BO3)2", "space_group": "P2_1/c", "share_of_atoms": 0.706, "formation_energy_eV_per_atom": -2.705, "structure_is_by_analogy": true}, {"formula": "DyBO3", "space_group": "C2/c", "share_of_atoms": 0.294, "formation_energy_eV_per_atom": -3.404, "structure_is_by_analogy": true}], "energy_above_that_mixture_meV_per_atom": 11}, "notes_on_the_results": {"notes": ["Through its 6 O, Na1 shares edges with 5 Na, 4 Dy and 2 B, and corners with 4 Dy and 2 B. Through its 8 O, Na2 shares faces with 2 Na and 4 Dy, edges with 1 Na and 2 B, and corners with 2 Na, 4 Dy and 4 B. Through its 7 O, Na3 shares faces with 2 Na and 4 Dy, edges with 2 Na and 1 B, and corners with 2 Dy and 5 B. Through its 9 O, Dy shares faces with 4 Na and 2 Dy, edges with 2 Na and 3 B, and corners with 5 Na, 3 Dy and 3 B. Through its 3 O, B1 shares edges with 3 Na and 2 Dy, and corners with 3 Na and 2 Dy. Through its 3 O, B2 shares edges with 1 Na and 2 Dy, and corners with 4 Na and 2 Dy.", "The formation energy is relative to bcc Na, hcp Dy (taken without spin, though weak 5d moments would lower that metal by about 20 meV per atom in r²SCAN with 4f frozen), α-rhombohedral B and O₂ molecules.", "The relaxed crystal is itself among the listed phases, one built by analogy with a form of Na₃La₂B₃O₉.", "No moments survive from a start with parallel spins.", "The band gap is direct, at Γ."]}, "run_times": {"relaxation_and_ground_state": ["The learned potential PET-OMat, first guess at the structure, which DFT may not use (17 atoms): 11 s on 4 vCPUs (AMD EPYC).", "Our DFT code, r²SCAN single point, 2 runs (17 atoms): 24 s (192 k-points) and 25 s (75 k-points, spin-polarised) on 4 vCPUs (Intel Xeon).", "Our DFT code, r²SCAN relaxation (17 atoms, 75 k-points, 6 steps): 7 s on 16 vCPUs (AMD EPYC).", "Our DFT code, r²SCAN single point with band energies, 2 runs (17 atoms, 75 k-points): 10 s (bands at 4 k-points) and 21 s (bands at 58 k-points) on 4 vCPUs (Intel Xeon).", "Together these used 7.9 vCPU-minutes."]}}